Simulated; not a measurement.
{"formula": "LaNiO3", "space_group": "R-3c", "property": "core-level shift in X-ray photoemission", "of": {"line": "Ni 2p", "reference": "NiAl, in space group 221"}, "method": {"name": "r²SCAN without a U or spin–orbit coupling, with a core electron lifted to the Fermi level on one atom in a supercell of 40 atoms, and the valence electrons relaxed (ΔSCF). Our own script subtracts the reference crystal's result", "program": "VASP 6.6.1", "known_error": "Our only tests on magnets were ten lines of Fe, Co, Ni, NiO, Co₃Sn₂S₂, CuBi₂O₄ and VN (to which r²SCAN gives moments), of which divalent Cu's lay 1.5 eV below the measured one, and the others from 0.7 below to 0.4 above, while in ionic oxides without moments most lines were about 1 eV too high."}, "notes": ["A positive shift is a higher binding energy than the reference's. The initial-state part is from the level's depth in the ground state, and the screening part is positive where the hole is screened less well than in the reference. Satellites, vibrations and surfaces are left out.", "The level's depth is from the crystal's own cell, and the screening part from two runs of the supercell with the same settings, with the hole and without. There the hole's atom is a species of its own, and the others may have softer PAW files.", "The reference was calculated at its measured structure.", "The remaining notes are on the crystal's structure and ground state.", "r²SCAN+U can choose the wrong magnetic order, or give one to a crystal that really has none."], "caution": "Some of these results are doubtful; see the notes after them.", "values": {"binding_energy_shift_eV": null, "counted_from": "the Fermi level", "reference_counted_from": "the Fermi level"}, "structure": {"cell": {"a": 5.484, "c": 13.116}, "sites": [["La", "6a", 0, 0, 0.25], ["Ni", "6b", 0, 0, 0], ["O", "18e", 0.446, 0, 0.25]], "relaxed_in": "r²SCAN+U (U = 2.4 eV on Ni)", "starting_structure": "a measured one from the Crystallography Open Database"}, "ground_state": {"method": "r²SCAN+U", "program": "our DFT code", "energy_above_hull_meV_per_atom": 0, "magnetic_order": "ferromagnetic"}, "notes_on_the_results": {"notes": ["Without any hole, VASP's electrons ended with other moments or a much narrower gap, and so not in the crystal's own state. These numbers are that other state's, and aren't counted as this crystal's values.", "These are the figures that aren't counted. Ni: 853.26 eV, which is 0.46 higher than in NiAl: +0.97 from the level's depth in the ground state, and −0.50 from the screening of the hole.", "The spins were started in the crystal's ferromagnetic order, but without its U. The reference, NiAl, is calculated with no moments allowed, so any shift includes what the moments themselves do. The calculated moment on Ni, if it is real, would split the line into a multiplet. That is left out, since the level is averaged over both spins, so a spectrum's tallest peak may lie elsewhere. The hole changes its atom's valence moment from 1.0 to 0.7 μB. A real line then has satellites, and this is the energy of its best screened part.", "The remaining notes are on the crystal's structure and ground state.", "The Ni ions lie on a symmetry axis and, by a rough count from the net moment, may have their d level partly filled, and no run started from a Jahn–Teller distortion that alternates from ion to ion. So r²SCAN+U could have missed a gap that needs such a distortion, or an order of the orbitals or charges.", "The crystal comes out as a metal with its U, which suits insulators: a U favours moments, and an order of charges or orbitals that would open a gap can be missed."]}, "run_times": {"this_property": ["VASP, r²SCAN ground state with its core levels, 2 runs: 33 s (2 atoms, 8,788 k-points) and 6.4 min (10 atoms, 9×9×9 k-mesh, spin-polarised) on 16 vCPUs.", "VASP, r²SCAN ΔSCF core-level binding energy from a ground state and a core-hole run, 2 runs: 3.7 min (32 atoms, 4×4×4 k-mesh) and 28 min (40 atoms, 54 k-points, spin-polarised) on 16 vCPUs (AMD EPYC).", "Together these used 10 vCPU-hours.", "Its runs, timed or not, include those on its reference."]}}